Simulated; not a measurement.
{"formula": "YSbS3", "space_group": "P2_1/m", "property": "point defect", "of": {"defect": "Mg on Y's site"}, "method": {"name": "r²SCAN+rVV10 supercell at one k-point, searched from several starting structures in PBEsol, corrected for its size, and set against HSE06's band edges", "program": "VASP 6.6.1, with our DFT code for the band edges and the permittivity, and pydefect 0.10.1 for the correction", "known_error": "Twenty-four acceptors' levels were 0.26 eV from measured ones on average, and mostly too deep; formation energies were 0.5 eV off for Schottky and Frenkel pairs, nearly all in halides, and a like calculation of neutral oxygen vacancies was 0.8 eV off."}, "notes": ["Charges from +1 to −1 were calculated, in a supercell of 50 atoms whose images lie 11.0 Å apart. There, at one mean-value k-point, away from Γ, VASP relaxed nine defect structures with PBEsol, and then, with r²SCAN+rVV10, the best at each charge that the defect held. A relaxation stops, often at its first step in the second functional, once it is predicted to gain under 4 meV more in the first or 8 meV in the second, and that gain is counted. One that runs out of steps may have up to 50 meV left. The size correction (after Kumagai and Oba) uses a static permittivity of 14 to 41 by axis.", "Only the nearest neighbours are listed, so longer bonds may be left out.", "The remaining notes are on the crystal's structure and ground state.", "Without spin–orbit coupling, a narrow gap in r²SCAN+rVV10 of a compound of Sb, Te, Hg or Tl can be too wide as well as too narrow."], "caution": "Some of these results are doubtful; see the notes after them.", "structure": {"cell": {"a": 7.529, "b": 3.992, "c": 7.664, "beta": 94.54}, "sites": [["Y", "2e", 0.0853, 0.25, 0.241], ["Sb", "2e", 0.4096, 0.25, 0.8234], ["S", "2e", 0.1298, 0.25, 0.6258], ["S", "2e", 0.462, 0.25, 0.3345], ["S", "2e", 0.8115, 0.25, 0.9727]], "relaxed_in": "r²SCAN+rVV10", "starting_structure": "a calculated one from the Alexandria database"}, "values": {"host_band_gap_eV": 1.38, "stable_charges": [0, -1], "transition_levels": [{"charges": "0/-1", "above_valence_band_eV": 0.02, "below_conduction_band_eV": 1.37, "kind": "shallow acceptor"}], "formation_energy_with_fermi_level_at_valence_band_top_eV": {"+1": 1.21, "0": 1.12, "-1": 1.14}, "formation_energy_with_fermi_level_in_mid_gap_eV": 0.44, "growth_for_these_energies": {"favours_the_defect": "most", "chemical_potentials_from_elements_at_0_K_eV": {"Mg": -3.31, "Y": -5.94}, "in_equilibrium_with": ["the phases into which the crystal would decompose, in its place", "solid Y₂S₃ from the Materials Project", "solid MgS from the Materials Project", "solid YS₂ (structure by analogy)"]}}, "ground_state": {"method": "r²SCAN+rVV10", "program": "our DFT code", "energy_above_hull_meV_per_atom": 32, "magnetic_order": "none"}, "notes_on_the_results": {"notes": ["Aligned by the mean electrostatic potential, HSE06's valence-band top lies 0.24 eV below r²SCAN+rVV10's, and its conduction-band bottom 0.18 eV above r²SCAN+rVV10's, whose gap is 0.96 eV with the supercell's settings. These values leave out spin–orbit coupling, which narrows the ground state's gap by 0.02 eV. Unless it is said below, a deep level stays put while those edges move, so its depth changes by that edge's shift.", "The level (0/−1) is shallow: no deeper state of its hole was found by a search that began in PBEsol, and a hydrogen-like model with a calculated band mass of 0.71 free-electron masses binds it by roughly 0.016 eV. No positive state was found to be stable in the gap (though the crossing (+1/−1) lies only 0.04 eV inside the valence band).", "At a charge of −1, it has 6 S at 2.60 to 2.97 Å, where Y had 7 S at 2.73 to 2.94 Å (of which 1 S is now 3.26 Å away), and lies 0.3 Å off the site.", "At a charge of +1 it or the atoms near it can rearrange, but the best such structure that was found misses being stable by 0.09 eV where it comes nearest: it has 7 S at 2.58 to 2.87 Å, where Y had 7 S at 2.73 to 2.94 Å, and lies 0.4 Å off the site, and one S atom has moved 0.8 Å towards the defect's site, and two S have formed a bond of 2.13 Å.", "These energies put the crystal 32 meV per atom above its competing phases of other formulas, so it is taken as level with them, which narrows the chemical potentials' range or fixes them.", "With the Fermi level less than 0.25 eV below the conduction-band bottom its energy is below zero, so it would form until it had pushed the Fermi level back.", "The remaining notes are on the crystal's structure and ground state.", "The crystal's relaxation moved far from the starting structure.", "The crystal's strongest bonds, judged by their lengths, formed layers before its relaxation, and now form a three-dimensional network."]}, "run_times": {"this_property": ["Our DFT code, r²SCAN single point, 2 runs (10 atoms): 9 s (40 k-points) and 15 s (168 k-points) on 4 vCPUs (AMD EPYC).", "Our DFT code, r²SCAN single point with band energies (10 atoms, 40 k-points, bands at 93 k-points): 6 s on 16 vCPUs (AMD EPYC).", "Our DFT code, r²SCAN single point with band energies (10 atoms, 40 k-points, bands at 11 k-points): 7 s on 4 vCPUs (AMD EPYC).", "Our DFT code, HSE06 single point with band energies (10 atoms, 72 k-points, bands at 1 k-point): 77 s on 16 vCPUs (Intel Xeon).", "Our DFT code, r²SCAN single point with band energies (10 atoms, 96 k-points, bands at 4 k-points): 10 s on 4 vCPUs (Intel Xeon).", "Our DFT code, r²SCAN DFPT Γ-point phonons, permittivity and Born charges with their ground state (10 atoms, 90 k-points, further k-points of its own for the field's response): 66 s on 16 vCPUs (Intel Xeon).", "pydefect, finite-size charge corrections, 8 runs: 2 s each on 4 vCPUs (Intel Xeon), summing to 16 s.", "Its runs, timed or not, include those on the perfect crystal, and any on an element, but not those behind its hull of competing phases."]}}